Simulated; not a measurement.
{"formula": "Ba3Al2P4", "space_group": "C2/c", "property": "lattice thermal conductivity", "of": {"temperature_K": 600}, "method": {"name": "the phonons' Boltzmann equation with three-phonon, four-phonon and isotope scattering, and wave-like tunnelling between branches, on forces from r²SCAN+rVV10", "program": "The DFT code, phono3py 4.13 and FourPhonon 1.3, with our own scripts for the force constants", "known_error": "In our test of r²SCAN near 300 K on 7 crystals with such strongly damped phonons, it was typically a factor of 1.4 from the measured value, and mostly too low."}, "notes": ["The crystal is taken as perfectly ordered, and any mixing of its elements on one kind of site, as in a solid solution, would usually lower the conductivity, and greatly if their masses differ widely.", "The conductivity is a mean over directions, for the perfect lattice as it is at 0 K, whether or not that survives to this temperature.", "The force constants were fitted to the forces in 78 randomly displaced supercells, with Born charges found by perturbation theory with r²SCAN.", "The strongest bonds set the cubic forces' share, which says little of a loosely held atom.", "The carriers' medians are weighted by the heat that each mode carries, and that of the free path needn't be the product of the other two. These medians follow whichever modes still carry the heat, so more scattering can raise them.", "Branches are counted from the lowest at each wavevector.", "The phonons' mesh has 350 wavevectors, and a listed mode's share of the heat is that of all its equivalent wavevectors together. The modes nearest Γ also stand for the longer waves that the mesh misses, so their shares, and those of the lowest frequencies, depend on the mesh. The four-phonon rates are sampled at random, so the lifetime and share of a mode that is scattered mostly that way can be far off.", "Tunnelling between branches is in the conductivity, and is left out of the shares of the heat and of the medians.", "An element's sites are numbered in the order in which the structure lists them.", "Wavevectors q are in the reciprocal axes of the conventional cell.", "The remaining notes are on the crystal's structure and ground state.", "The gap in r²SCAN+rVV10 is typically 20 to 30% too narrow, by our tests."], "caution": "Some of these results are doubtful; see the notes after them.", "values": {"conductivity_W_per_m_K": 1.1, "conductivity_by_axis_W_per_m_K": {"a": 1.1, "b": 1.1, "c": 1.0}, "principal_conductivities_W_per_m_K": [0.98, 1.1, 1.1], "isotopically_pure_conductivity_W_per_m_K": 1.1, "conductivity_in_100_nm_grains_W_per_m_K": 0.83, "conductivity_by_axis_within_one_100_nm_grain_W_per_m_K": {"a": 0.78, "b": 0.91, "c": 0.81}, "frequency_below_which_heat_is_carried_in_100_nm_grains_cm-1": {"50%": 38, "90%": 182}, "percent_of_heat_by_the_lowest_three_branches_in_100_nm_grains": 64, "lattice_thermal_diffusivity_mm2_per_s": 0.73, "isochoric_heat_capacity_MJ_per_m3_K": 1.46, "heat_carriers": {"median_free_path_nm": 27, "median_speed_km_per_s": 2.3, "median_lifetime_ps": 10, "percent_of_heat_capacity_that_carries_half_the_heat": 0.38}, "frequency_below_which_heat_is_carried_cm-1": {"50%": 33, "90%": 131}, "percent_of_heat_by_frequency_cm-1": {"0 to 25": 34, "25 to 50": 39, "50 to 75": 10, "75 to 100": 4, "100 to 125": 2, "125 to 150": 1, "150 to 175": 2, "175 to 200": 2, "200 to 225": 2, "over 225": 4}, "percent_of_heat_by_branch": {"1": 29, "2": 23, "3": 22, "4": 1, "5": 2, "6": 2, "7 to 54": 22}, "modes_that_carry_the_most_heat": [{"branch": 1, "at": "q = (1/5, 0, 0)", "equivalent_wavevectors": 2, "frequency_cm-1": 11, "speed_km_per_s": 3.2, "lifetime_ps": 69, "percent_of_heat": 5.2}, {"branch": 1, "at": "q = (0, 0, 1/7)", "equivalent_wavevectors": 2, "frequency_cm-1": 14, "speed_km_per_s": 3.6, "lifetime_ps": 32, "percent_of_heat": 4.7}, {"branch": 3, "at": "q = (1/5, 1/5, 0)", "equivalent_wavevectors": 4, "frequency_cm-1": 38, "speed_km_per_s": 4.4, "lifetime_ps": 11, "percent_of_heat": 3.7}, {"branch": 3, "at": "q = (0, 1/5, 0)", "equivalent_wavevectors": 2, "frequency_cm-1": 32, "speed_km_per_s": 4.8, "lifetime_ps": 14, "percent_of_heat": 3.4}, {"branch": 3, "at": "q = (1/5, 0, 0)", "equivalent_wavevectors": 2, "frequency_cm-1": 23, "speed_km_per_s": 4.8, "lifetime_ps": 18, "percent_of_heat": 3.1}, {"branch": 1, "at": "q = (1/5, 1/5, 0)", "equivalent_wavevectors": 4, "frequency_cm-1": 18, "speed_km_per_s": 2.5, "lifetime_ps": 26, "percent_of_heat": 2.6}, {"branch": 1, "at": "q = (0, 1/5, 0)", "equivalent_wavevectors": 2, "frequency_cm-1": 15, "speed_km_per_s": 2.3, "lifetime_ps": 41, "percent_of_heat": 2.3}, {"branch": 2, "at": "q = (1/5, 0, 0)", "equivalent_wavevectors": 2, "frequency_cm-1": 13, "speed_km_per_s": 2.6, "lifetime_ps": 46, "percent_of_heat": 2.3}], "heat_capacity_weighted_anharmonic_linewidth_percent_of_frequency": 4.2, "cubic_forces_at_classical_thermal_displacements_percent_of_harmonic": 28, "four_phonon_percent_of_heat_carrying_phonons_scattering": 15, "tunnelling_percent_of_conductivity": 18}, "structure": {"cell": {"a": 13.599, "b": 10.476, "c": 6.998, "beta": 94.86}, "sites": [["Ba", "4e", 0, 0.1005, 0.25], ["Ba", "8f", 0.1282, 0.3703, 0.571], ["Al", "8f", 0.2061, 0.1228, 0.9338], ["P", "8f", 0.1222, 0.3141, 0.0275], ["P", "8f", 0.1689, 0.07, 0.6012]], "relaxed_in": "r²SCAN+rVV10", "starting_structure": "a calculated one from the Open Quantum Materials Database"}, "ground_state": {"method": "r²SCAN+rVV10", "program": "dft", "energy_above_hull_meV_per_atom": 12, "magnetic_order": "none"}, "notes_on_the_results": {"notes": ["The direction of the lowest principal value lies 29° from the normal to a and b.", "The conductivity would be 17% higher without four-phonon scattering, and unchanged in the relaxation-time approximation.", "Our own correction for the longest sound waves, which phono3py's mesh samples poorly, gives 15% of the conductivity.", "The grains' walls are taken to scatter every phonon. The conductivity in grains includes 0.20 W/(m K) of tunnelling, which was calculated again with the walls' scattering added to the modes' widths. The values by axis within one grain include tunnelling.", "Tunnelling isn't calculated again for the mean values without four-phonon scattering and with one isotope of each element, but is held at 0.20 W/(m K).", "By the fitted force constants, the lowest optical mode at Γ is 50 cm⁻¹, with 96% of its kinetic energy on Ba (84% on Ba2 and 12% on Ba1); and the lowest mode of the waves that double the cell, at q = (1/2, 1/2, 1/2), is 32 cm⁻¹, with 88% of its kinetic energy on Ba (69% on Ba2 and 19% on Ba1). Under 40 cm⁻¹ the fit can be off by tens of cm⁻¹, and can hide a weak instability. A mode can be low because its atoms are heavy, so these shares needn't show which atom is held most loosely.", "At 600 K its phonons are strongly damped. Heat then also shifts their frequencies, which is left out, and can change the value by a third or more.", "A separate calculation of its harmonic spectrum, by frozen waves, found no imaginary mode at its own wavevectors.", "The remaining notes are on the crystal's structure and ground state.", "The crystal lies 12 meV per atom above another structure of this formula, one from the Materials Project in space group Pnma."]}, "run_times": {"this_property": ["Drawing of randomly displaced supercells: 2 s on 4 vCPUs (AMD EPYC).", "r²SCAN+rVV10 single point, 82 runs: from 9 s (54 atoms, 4 k-points) to 38 s (90 atoms, 9 k-points) on 16 vCPUs (AMD EPYC), summing to 23 min.", "r²SCAN DFPT permittivity and Born charges with their ground state (18 atoms, 50 k-points, further k-points of its own for the field's response): 55 s on 16 vCPUs (AMD EPYC).", "phono3py and FourPhonon, phonon Boltzmann transport with three-phonon scattering and randomly sampled four-phonon processes, after a fit of force constants to given forces (18 atoms, 350 three-phonon q-points): 17 min on 16 vCPUs (AMD EPYC).", "Together these used 11 vCPU-hours."]}}